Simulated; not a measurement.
{"formula": "C16H36N4NiO4P2S4", "space_group": "P-1", "property": "orbital make-up of the electronic states", "method": {"name": "r²SCAN+rVV10, with Löwdin's projections of the states", "program": "our DFT code", "known_error": "In our tests on 61 crystals, our DFT code and VASP agreed within 0.05 eV on a centre and 1 point on a share nine times in ten, but another choice of orbitals often changes a share by 10 to 60% of itself, and typically moves a centre by 0.1 eV, or by 0.3 for an early metal's d and 0.7 for a metal's p."}, "notes": ["Our DFT code projects the states on free atoms' orbitals, made orthogonal by Löwdin's method, and our own script averages over energy, so counts and shares are approximate.", "A shell's centre is the mean energy of the middle 80% of its filled states, over all its element's atoms, and its marks are the means around their 10% and 90% points. Its count includes its share of the bonds, so a formally empty shell has one too.", "Energies are from the valence-band top, and states are counted down to −12 eV. A shell may have gaps between its marks, so its centre is a mean and needn't be a level. Weight in a distant band can pull a mark far out, and the centre too.", "The shares of the highest filled and the lowest empty state are means over any states that are degenerate with them. Those within 0.3 eV can differ, since a flatter band nearby can outweigh that state.", "The rest of the states lies in shells that aren't named, such as most elements' outer s, or in no orbital, as between the atoms. Most metals' empty p shells aren't projected on, so their neighbours' counts and shares take in part of that weight."], "caution": "Some of these results are doubtful; see the notes after them.", "structure": {"cell": {"a": 8.538, "b": 8.676, "c": 9.482, "alpha": 93.85, "beta": 90.23, "gamma": 110.48}, "sites": [["N", "2i", 0.1009, 0.5876, 0.2229], ["N", "2i", 0.2197, 0.8616, 0.2792], ["H", "2i", 0.0361, 0.4925, 0.1534], ["H", "2i", 0.1284, 0.015, 0.5139], ["H", "2i", 0.1473, 0.6003, 0.4419], ["H", "2i", 0.1573, 0.4224, 0.3413], ["H", "2i", 0.1672, 0.3101, 0.5514], ["H", "2i", 0.1842, 0.2326, 0.7164], ["H", "2i", 0.2639, 0.723, 0.8436], ["H", "2i", 0.2759, 0.5229, 0.8344], ["H", "2i", 0.2891, 0.9905, 0.727], ["H", "2i", 0.3222, 0.6165, 0.3374], ["H", "2i", 0.3539, 0.9118, 0.5691], ["H", "2i", 0.3465, 0.6503, 0.6917], ["H", "2i", 0.3673, 0.3519, 0.6319], ["H", "2i", 0.3643, 0.2335, 0.9189], ["H", "2i", 0.4101, 0.3494, 0.1638], ["H", "2i", 0.4458, 0.807, 0.0765], ["H", "2i", 0.4775, 0.1072, 0.649], ["H", "2i", 0.4404, 0.6004, 0.0701], ["Ni", "1a", 0, 0, 0], ["C", "2i", 0.1207, 0.7421, 0.1931], ["C", "2i", 0.1869, 0.555, 0.343], ["C", "2i", 0.2422, 0.2592, 0.6142], ["C", "2i", 0.2534, 0.1035, 0.542], ["C", "2i", 0.3495, 0.0233, 0.6266], ["C", "2i", 0.3387, 0.6496, 0.8065], ["C", "2i", 0.4894, 0.2817, 0.1232], ["C", "2i", 0.4915, 0.2765, 0.9637], ["P", "2i", 0.2634, 0.0538, 0.2642], ["O", "2i", 0.3421, 0.149, 0.409], ["O", "2i", 0.411, 0.1098, 0.1595], ["S", "2i", 0.0098, 0.7561, 0.041], ["S", "2i", 0.0683, 0.1203, 0.2139]], "relaxed_in": "r²SCAN+rVV10", "starting_structure": "a measured one from the Crystallography Open Database"}, "values": {"filled_shells": {"N 2p": {"electrons_per_atom": 3.6, "centre_eV": -4.85, "lower_mark_eV": -9.6, "upper_mark_eV": -1.4}, "H 1s": {"electrons_per_atom": 0.6, "centre_eV": -5.54, "lower_mark_eV": -9.5, "upper_mark_eV": -3.5}, "Ni 3d": {"electrons_per_atom": 8.8, "centre_eV": -1.01, "lower_mark_eV": -3.3, "upper_mark_eV": 0.0}, "C 2p": {"electrons_per_atom": 2.9, "centre_eV": -5.61, "lower_mark_eV": -8.6, "upper_mark_eV": -3.5}, "P 3p": {"electrons_per_atom": 1.3, "centre_eV": -7.21, "lower_mark_eV": -10.9, "upper_mark_eV": -2.9}, "O 2p": {"electrons_per_atom": 4.5, "centre_eV": -5.37, "lower_mark_eV": -9.9, "upper_mark_eV": -2.8}, "S 3p": {"electrons_per_atom": 4.5, "centre_eV": -2.85, "lower_mark_eV": -6.5, "upper_mark_eV": -0.9}}, "shares_within_0.3_eV_of_the_valence_band_top_percent": {"Ni 3d": 74, "S 3p": 17, "N 2p": 3, "C 2p": 1, "O 2p": 1, "P 3p": 1, "the rest": 4}, "shares_within_0.3_eV_of_the_conduction_band_bottom_percent": {"Ni 3d": 45, "S 3p": 41, "C 2p": 2, "O 2p": 1, "P 3p": 1, "H 1s": 1, "N 2p": 1, "the rest": 8}, "shares_of_the_highest_filled_state_percent": {"Ni 3d": 63, "S 3p": 26, "N 2p": 6, "C 2p": 2, "H 1s": 1, "the rest": 2}, "shares_of_the_lowest_empty_state_percent": {"Ni 3d": 45, "S 3p": 39, "C 2p": 2, "P 3p": 1, "O 2p": 1, "H 1s": 1, "the rest": 10}}, "ground_state": {"method": "r²SCAN+rVV10", "program": "our DFT code", "energy_above_hull_meV_per_atom": 133, "magnetic_order": "none"}, "notes_on_the_results": {"notes": ["What a shell has below the lowest energy that is counted, as in the 2s bands of N, O and F, is left out, so its count can be short. That limit may run through a band here, so the marks and centres of P 3p may depend on it.", "The remaining notes are on the crystal's structure and ground state.", "In our tests on crystals of molecules, so narrow a gap in r²SCAN+rVV10 was typically 40 to 50% narrower than HSE06's."]}, "run_times": {"this_property": ["Our DFT code, r²SCAN+rVV10 single point with density of states (67 atoms, 36 k-points, 294-point k-mesh for the density of states): 2.1 min on 16 vCPUs (AMD EPYC)."]}}